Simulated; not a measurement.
{"formula": "MnNb3O6", "space_group": "C2/m", "property": "orbital make-up of the electronic states", "method": {"name": "r²SCAN+U (U = 1.7 eV on Mn), with Löwdin's projections of the states", "program": "our DFT code", "known_error": "In our tests on eleven compounds of Cr to Ni, VASP's U, which acts on other orbitals than our DFT code's, gave the d states 1 to 9 points more of the valence edge, in one made the lowest empty state another band's, and moved the d states' centre up by up to 0.4 eV and the anion's p down by up to 0.6 in the five where those were compared, while another choice of orbitals often changes a share by 10 to 60% of itself."}, "notes": ["Our DFT code projects the states on free atoms' orbitals, made orthogonal by Löwdin's method, and our own script averages over energy, so counts and shares are approximate.", "A shell's centre is the mean energy of the middle 80% of its filled states, over all its element's atoms, and its marks are the means around their 10% and 90% points. Its count includes its share of the bonds, so a formally empty shell has one too.", "What a shell has below the lowest energy that is counted, as in the 2s bands of N, O and F, is left out, so its count can be short.", "Energies are from the valence-band top, and states are counted down to −12 eV. A shell may have gaps between its marks, so its centre is a mean and needn't be a level. Weight in a distant band can pull a mark far out, and the centre too.", "The U lowers the filled states of the shell that it acts on and raises the empty ones, so these figures depend on its size.", "The shares of the highest filled and the lowest empty state are means over any states that are degenerate with them. Those within 0.3 eV can differ, since a flatter band nearby can outweigh that state.", "The rest of the states lies in shells that aren't named, such as most elements' outer s, or in no orbital, as between the atoms. Most metals' empty p shells aren't projected on, so their neighbours' counts and shares take in part of that weight.", "The remaining notes are on the crystal's structure and ground state.", "In our tests on oxides of divalent Mn or Ni, the gap in r²SCAN with a U was mostly too narrow, by up to 1.8 eV.", "r²SCAN+U can choose the wrong magnetic order, or give one to a crystal that really has none."], "caution": "The crystal's structure or ground state is in some doubt; see the notes after the results.", "values": {"filled_shells": {"Mn 3d": {"electrons_per_atom": 5.2, "centre_eV": -5.06, "lower_mark_eV": -7.2, "upper_mark_eV": -3.3}, "Nb 4d": {"electrons_per_atom": 3.1, "centre_eV": -5.11, "lower_mark_eV": -8.4, "upper_mark_eV": -0.9}, "O 2p": {"electrons_per_atom": 4.9, "centre_eV": -6.23, "lower_mark_eV": -8.3, "upper_mark_eV": -4.1}}, "shares_within_0.3_eV_of_the_valence_band_top_percent": {"Nb 4d": 78, "O 2p": 15, "Mn 3d": 1, "the rest": 6}, "shares_within_0.3_eV_of_the_conduction_band_bottom_percent": {"Nb 4d": 80, "O 2p": 13, "Mn 3d": 1, "the rest": 6}, "shares_of_the_highest_filled_state_percent": {"Nb 4d": 81, "O 2p": 13, "the rest": 5}, "shares_of_the_lowest_empty_state_percent": {"Nb 4d": 81, "O 2p": 14, "Mn 3d": 1, "the rest": 5}}, "structure": {"cell": {"a": 9.661, "b": 10.153, "c": 6.562, "beta": 132.7}, "sites": [["Mn", "4i", 0.0187, 0, 0.2667], ["Nb", "4i", 0.4994, 0, 0.1965], ["Nb", "8j", 0.2219, 0.276, 0.2205], ["O", "4g", 0, 0.1497, 0], ["O", "4h", 0, 0.1464, 0.5], ["O", "8j", 0.1922, 0.3639, 0.9158], ["O", "8j", 0.198, 0.3663, 0.4728]], "relaxed_in": "r²SCAN+U (U = 1.7 eV on Mn)", "starting_structure": "a measured one from the Crystallography Open Database"}, "ground_state": {"method": "r²SCAN+U", "program": "our DFT code", "energy_above_hull_meV_per_atom": 21, "magnetic_order": "antiferromagnetic"}, "notes_on_the_results": {"notes": ["The remaining notes are on the crystal's structure and ground state.", "The crystal's relaxation began in space group Immm with 20 atoms in the primitive cell, and didn't keep that symmetry.", "The electrons with a U may settle in several states, and this is the lowest that a search found in this cell."]}, "run_times": {"this_property": ["Our DFT code, r²SCAN+U single point with density of states (40 atoms, 75 k-points, 384-point k-mesh for the density of states, spin-polarised): 6.3 min on 16 vCPUs (AMD EPYC)."]}}